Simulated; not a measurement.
{"formula": "Sc4CoZn3", "space_group": "P4/mmm", "property": "relaxed structure and formation energy", "method": {"name": "r²SCAN", "program": "dft", "known_error": "On magnetic metals in our tests, it missed measured formation enthalpies by 0.08 eV per atom and volumes by 2% on average. Its competing phases and elements may have used one too. Put on one zero, their energies agreed within 0.13 meV per atom in nine of ten, but about one magnetic run in fifty ended in another state."}, "notes": ["A learned potential took the relaxation's first steps, and DFT finished it. No distortion of lower symmetry was looked for, except any that an order of spins or orbitals brings, so the crystal may be unstable against one.", "The hull is built from a list of measured and predicted phases of these elements, in the same method. Most of those were relaxed by a learned potential and then loosely by DFT, which in a few left the potential's cell as it was.", "In our tests the cohesive energies of 22 transition metals missed by 0.4 eV per atom on average, and a compound carries its elements' errors in proportion.", "The states at the Fermi level are averaged over about 0.1 eV.", "A label such as Sc1 counts that element's sites, in the structure's order.", "The formation energy is relative to hcp Sc (ferromagnetic in r²SCAN, unlike the real metal; the moments lower that metal by about 40 meV per Sc atom), ferromagnetic fcc Co (lower in r²SCAN than its usual form) and hcp Zn.", "Our list of phases has no other structure of this formula, so none was compared.", "r²SCAN puts the magnetic metals Cr, Fe and Co too low in energy beside many of their compounds, so one that has been made can seem unstable, most of all where that element is among its competing phases. In our tests, the formation energies of CoSb, Co₂P, Zr₂Co, HfCo₂, FeGe, FeSi and Cr₃Si lay about 0.1 to 0.2 eV per atom above measured ones, but those of Pt's alloys with Cr or Fe (CrPt₃, FePt, FePt₃ and Fe₃Pt) lay about as far below.", "r²SCAN can give a metal moments that are too large, or that the real one lacks, and can choose the wrong order."], "values": {"formation_energy_eV_per_atom": -0.389, "energy_above_hull_meV_per_atom": 3, "cohesive_energy_eV_per_atom": 3.55, "band_gap_eV": 0.0, "states_at_fermi_level_per_eV_per_atom": 0.59, "unenhanced_sommerfeld_coefficient_mJ_per_K2_per_mol_of_atoms": 1.4, "density_g_per_cm3": 5.08, "volume_Å3_per_atom": 17.78, "magnetic_order": "antiferromagnetic", "kind_of_order_is_decided_in_this_method": true, "net_moment_μB_per_formula_unit": 0.0, "dimensions_of_bonding": 3, "is_polar": false, "nearest_neighbours_Å": {"Sc–Co": 2.76, "Sc–Zn": 2.87}, "neighbours": {"Sc1": "4 Co at 2.76 Å, 4 Zn at 2.88 Å and 6 Sc (1 at 3.01, 4 at 3.27 and 1 at 3.43 Å)", "Sc2": "8 Zn (4 at 2.87 and 4 at 2.88 Å) and 6 Sc (4 at 3.27, 1 at 3.40 and 1 at 3.43 Å)", "Co": "8 Sc at 2.76 Å and 2 Zn at 3.23 Å", "Zn1": "8 Sc at 2.87 Å and 4 Zn at 3.27 Å", "Zn2": "8 Sc at 2.88 Å, 1 Co at 3.23 Å and 4 Zn at 3.27 Å"}, "shortest_distances_of_other_pairs_Å": {"Co–Co": 3.27}, "lowest_mixture_of_other_formulas": [{"formula": "ScZn", "space_group": "Pm-3m", "share_of_atoms": 0.5, "formation_energy_eV_per_atom": -0.407, "structure_is_from": "the Materials Project"}, {"formula": "Sc2CoZn", "space_group": "P4/mmm", "share_of_atoms": 0.5, "formation_energy_eV_per_atom": -0.376, "structure_is_from": "Alexandria"}], "energy_above_that_mixture_meV_per_atom": 3}, "structure": {"cell": {"a": 3.274, "c": 13.272}, "sites": [["Sc", "2g", 0, 0, 0.1135], ["Sc", "2g", 0, 0, 0.3721], ["Co", "1c", 0.5, 0.5, 0], ["Zn", "1d", 0.5, 0.5, 0.5], ["Zn", "2h", 0.5, 0.5, 0.2432]], "relaxed_in": "r²SCAN", "before_relaxation": {"source": "a calculated one from the Alexandria database", "space_group": "P4/mmm", "cell": {"a": 3.265, "c": 13.414}, "sites": [["Sc", "2g", 0, 0, 0.1107], ["Sc", "2g", 0, 0, 0.3712], ["Co", "1c", 0.5, 0.5, 0], ["Zn", "1d", 0.5, 0.5, 0.5], ["Zn", "2h", 0.5, 0.5, 0.2427]]}}, "notes_on_the_results": {"notes": ["The relaxed crystal is itself among the listed phases, one from Alexandria."]}, "run_times": {"relaxation_and_ground_state": ["The learned potential PET-OMat, first guess at the structure, which DFT may not use (8 atoms): 28 s on 4 vCPUs (Intel Xeon).", "r²SCAN single point, 9 runs: from 11 s (8 atoms, 64 k-points, spin-polarised) to 44 s (8 atoms, 676 k-points, spin-polarised) on 4 vCPUs (AMD EPYC), summing to 3.7 min.", "r²SCAN single point, 6 runs (spin-polarised): from 16 s (16 atoms, 144 k-points, light settings) to 42 s (32 atoms, 108 k-points, light settings) on 16 vCPUs (AMD EPYC), summing to 2.8 min.", "r²SCAN relaxation (8 atoms, 256 k-points, spin-polarised, 5 steps): 13 s on 16 vCPUs (AMD EPYC).", "r²SCAN single point with band energies (16 atoms, 338 k-points, bands at 100 k-points, spin-polarised): 34 s on 16 vCPUs (AMD EPYC).", "Together these used 74 vCPU-minutes."]}}